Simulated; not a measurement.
{"material": "amorphous SiO₂/largely crystalline HfO₂ with an oxide layer of 75% Zr and 25% Ti", "family": "dipole layers between amorphous silica and largely crystalline hafnia", "design": {"dopant": "Zr", "codopant": "Ti", "share": 25}, "added_cations_1e14_per_cm2": {"Ti": 1.81, "Zr": 5.44}, "method": "Learned potentials made this structure. NEP89 quenched the two films, and PET-MAD relaxed them, and then, with every mass set to 25 u, melted the middle of the stack at 5000 K, held it at 3200 K for 4.5 ps, cooled it to 1400 K in 9 ps and then to 100 K, and relaxed it. r²SCAN at 500 eV (PAW, Γ point, dipole correction) then relaxed it for up to 12 steps, towards 0.12 eV/Å. Atoms tagged 0 stayed where the potentials put them, and those tagged 2 moved as one body. The undoped stacks' and crystalline oxides' values were calculated beforehand in the DFT code, with the same PAW files. A threshold shift is the vacuum step of a blank, which is the same stack with a layer of HfO₂, less this stack's.", "check_against_measurements": "This method missed its check: for six elements, differences between mean shifts were 0.32 V off, where 0.25 was allowed and predicting no change gives 0.44. That supports a large change's direction, and not its size. The other quantities are unchecked. Measured with Ti alone, in other stacks: about +0.25 V for 1 nm of its oxide (Maeng et al., Applied Physics Letters 96, 082905, 2010). No measured shift was compared for Zr.", "limits": "There is no silicon channel, gate metal or fixed charge, and the layer was put at the interface by hand. The potentials have no explicit long-range electrostatics. PET-MAD's energies favour large dipoles more than r²SCAN's do, so it probably exaggerates differences between layers. The slab's free faces can set its gap. The melt's height is fixed by an assumed volume for each oxide, which the added thickness mostly repeats.", "note": "This is one small glass. Its step scatters from glass to glass by 0.6 to 1.2 V, depending on the layer, so only the mean of many is a prediction. A state's shares are as the DFT code divides it among the atoms, and another division would give other shares.", "zero_of_the_shifts": "The blank only adds HfO₂ to HfO₂, which should shift nothing, yet its vacuum step lies 0.26 ± 0.05 V from that of the stack with no layer, for an unknown cause. So the zero of these shifts is unsure by about that much, and those from the blank were mostly more negative than the measured ones. This layer's mean shift is negative from the blank and positive from the stack with no layer, so the calculation doesn't show which way it moves a threshold.", "threshold_shift_of_all_cells_V": {"mean": -0.047, "standard_error": 0.061, "cells": 127, "mean_from_the_stack_with_no_layer": 0.218}, "r2SCAN": {"vacuum_step_hafnia_less_silica_eV": -1.831, "slab_gap_eV": 3.403, "highest_filled_state_shares": {"O": 0.95, "Si": 0.01, "Hf": 0.01, "Zr": 0.01, "Ti": 0.02}, "lowest_empty_state_shares": {"O": 0.23, "Si": 0.0, "Hf": 0.03, "Zr": 0.04, "Ti": 0.71}, "threshold_shift_V": 0.565, "largest_force_left_eV_per_angstrom": 0.079, "dopants": {"Ti": {"effective_coordination_number": 4.14, "oxygen_bond_angstrom": 1.872, "share_of_its_oxygens_on_Si": 0.22, "share_of_its_oxygens_on_Hf": 0.56}, "Zr": {"effective_coordination_number": 5.09, "oxygen_bond_angstrom": 2.077, "share_of_its_oxygens_on_Si": 0.2, "share_of_its_oxygens_on_Hf": 0.73}}, "Si_O_Si_bridges": 43, "oxygens_on_one_Si": 10, "O_O_bonds": 0}, "structure_from_the_learned_potentials": {"cell_angstrom": [10.5, 10.5, 29.0], "elements": "O O Si O O O O O O Si Si O Si Si Si O O O Si O O O Si O O O Si Si O O Si O O O Si O Si O O Si O O O O O Si O Si O Si Si O O Si Si Si O O O O O Si O O O O Si Si O O O O Hf O O Hf Hf O O Hf O O O Hf O O O O O O O O O Hf O O O Hf Hf O O Hf O Hf O O Hf O Hf O Hf O O O Hf O Hf Hf O O O O O Hf Hf O Hf Hf Hf Hf O O O O O O Hf O O O O Hf O O Zr Zr O O O O Zr O O Zr O Zr O O O O O Ti O O Ti Zr O O", "tags": "011110111000001011111011111000010110111000100010011000110110111011010101211221211111222112112222112221111222212121111222221121121111112211222222111111111111111111111111", "positions_angstrom": [[4.499, 5.243, 7.982], [1.788, 2.889, 9.841], [4.327, 2.694, 13.101], [9.806, 6.399, 13.131], [1.713, 5.367, 13.719], [5.368, 9.921, 7.811], [6.093, 7.422, 19.651], [9.118, 0.128, 10.024], [8.277, 7.95, 9.974], [0.792, 3.009, 8.632], [7.914, 2.068, 6.358], [8.447, 5.785, 8.491], [2.76, 0.124, 5.617], [0.438, 2.083, 5.847], [7.747, 6.384, 9.861], [2.792, 8.955, 5.204], [2.991, 3.172, 12.269], [6.096, 6.229, 9.741], [2.747, 6.357, 13.079], [2.815, 1.821, 16.013], [8.132, 5.557, 11.192], [0.823, 3.657, 5.463], [3.643, 10.385, 10.952], [6.136, 1.116, 9.806], [5.914, 7.732, 12.436], [7.992, 2.296, 11.13], [9.939, 2.107, 13.312], [3.788, 9.513, 8.005], [1.086, 4.467, 7.913], [6.609, 2.054, 5.353], [2.963, 7.455, 6.035], [3.999, 5.898, 12.097], [4.731, 3.863, 5.727], [5.596, 2.695, 12.032], [5.227, 4.877, 9.392], [4.02, 1.155, 5.199], [3.126, 2.951, 10.682], [0.851, 9.539, 13.851], [6.257, 9.725, 14.107], [8.201, 5.135, 7.034], [9.337, 1.757, 5.604], [6.716, 5.608, 6.465], [10.387, 1.656, 11.804], [8.079, 3.522, 7.062], [2.84, 0.066, 7.237], [6.01, 0.874, 8.227], [6.343, 3.691, 9.6], [5.057, 2.26, 5.885], [9.622, 5.495, 6.264], [9.362, 1.672, 10.53], [6.466, 2.469, 10.674], [3.342, 8.028, 7.512], [1.396, 0.926, 5.157], [5.08, 5.308, 6.452], [1.163, 8.99, 12.333], [5.16, 6.491, 13.091], [7.493, 1.018, 7.548], [2.317, 10.101, 11.903], [3.99, 1.174, 13.568], [1.676, 6.366, 6.052], [3.974, 4.192, 10.134], [6.219, 9.314, 12.545], [9.866, 2.692, 9.382], [4.261, 6.503, 5.654], [3.473, 9.524, 9.599], [1.973, 7.601, 12.386], [0.707, 5.04, 6.401], [8.837, 9.226, 10.829], [0.707, 1.94, 7.429], [3.679, 1.434, 10.509], [5.08, 1.998, 7.498], [5.001, 9.989, 11.725], [9.077, 4.751, 22.304], [5.398, 9.708, 20.217], [6.63, 3.407, 15.977], [3.825, 2.164, 23.409], [7.325, 2.165, 23.411], [4.815, 2.737, 18.4], [5.574, 6.113, 23.784], [4.188, 8.01, 19.886], [1.454, 1.21, 18.65], [3.758, 8.652, 18.0], [8.856, 0.985, 13.83], [0.592, 2.5, 19.994], [0.321, 8.887, 22.028], [9.078, 3.309, 23.833], [3.825, 8.886, 22.025], [3.921, 6.846, 14.219], [4.799, 5.065, 16.65], [3.829, 6.165, 21.826], [5.746, 1.037, 16.425], [9.045, 8.579, 15.632], [7.319, 8.885, 22.026], [9.07, 9.999, 22.311], [7.323, 6.167, 21.826], [9.071, 0.865, 23.784], [2.088, 3.952, 20.209], [0.127, 8.102, 19.93], [5.573, 10.003, 22.314], [7.33, 3.636, 22.018], [2.074, 3.306, 23.827], [6.647, 5.388, 15.692], [5.767, 4.544, 20.19], [4.467, 2.981, 16.392], [7.197, 0.914, 18.918], [0.326, 6.167, 21.824], [5.578, 4.753, 22.302], [5.574, 0.868, 23.79], [0.322, 7.41, 23.414], [9.108, 9.674, 20.282], [3.824, 7.411, 23.414], [0.126, 3.429, 18.309], [9.069, 8.555, 23.838], [4.503, 3.569, 14.41], [7.449, 1.967, 17.121], [2.058, 9.154, 20.065], [7.37, 2.524, 20.098], [0.324, 2.163, 23.408], [2.073, 6.111, 23.78], [3.828, 3.635, 22.016], [2.073, 0.864, 23.781], [0.321, 0.916, 21.824], [8.888, 4.867, 20.27], [7.266, 9.299, 19.444], [7.32, 7.41, 23.415], [0.274, 8.875, 18.091], [1.069, 5.236, 17.816], [2.073, 9.998, 22.309], [3.859, 6.84, 16.693], [3.87, 4.214, 19.249], [1.956, 6.453, 16.306], [7.224, 9.12, 17.461], [9.209, 2.204, 20.341], [9.332, 1.406, 16.558], [3.831, 0.916, 21.827], [2.073, 8.554, 23.837], [0.871, 2.279, 16.671], [2.665, 3.918, 17.55], [7.321, 0.916, 21.827], [0.326, 3.636, 22.014], [5.57, 8.558, 23.843], [2.077, 4.75, 22.302], [9.074, 6.113, 23.782], [5.576, 3.311, 23.829], [5.635, 9.528, 15.942], [9.8, 10.343, 15.146], [9.427, 3.64, 13.269], [10.046, 6.376, 16.934], [1.01, 6.485, 19.302], [7.688, 9.567, 11.925], [1.959, 9.842, 17.985], [10.304, 8.887, 11.485], [0.485, 4.09, 15.916], [7.388, 5.73, 19.413], [5.66, 7.446, 15.931], [2.508, 0.358, 14.551], [8.697, 7.515, 19.15], [3.594, 9.545, 15.604], [1.07, 0.071, 16.248], [7.566, 3.516, 18.417], [7.478, 6.202, 17.375], [8.738, 7.613, 17.191], [3.766, 6.23, 18.769], [6.374, 5.557, 13.616], [8.51, 5.251, 12.984], [0.14, 5.778, 14.94], [0.671, 1.771, 14.392], [8.522, 5.416, 14.974]]}, "structure_after_r2SCAN": {"cell_angstrom": [10.5, 10.5, 29.0], "elements": "O O Si O O O O O O Si Si O Si Si Si O O O Si O O O Si O O O Si Si O O Si O O O Si O Si O O Si O O O O O Si O Si O Si Si O O Si Si Si O O O O O Si O O O O Si Si O O O O Hf O O Hf Hf O O Hf O O O Hf O O O O O O O O O Hf O O O Hf Hf O O Hf O Hf O O Hf O Hf O Hf O O O Hf O Hf Hf O O O O O Hf Hf O Hf Hf Hf Hf O O O O O O Hf O O O O Hf O O Zr Zr O O O O Zr O O Zr O Zr O O O O O Ti O O Ti Zr O O", "tags": "011110111000001011111011111000010110111000100010011000110110111011010101211221211111222112112222112221111222212121111222221121121111112211222222111111111111111111111111", "positions_angstrom": [[4.499, 5.243, 7.982], [1.83, 2.882, 9.81], [4.38, 2.724, 13.085], [9.893, 6.441, 13.129], [1.827, 5.411, 13.716], [5.368, 9.921, 7.811], [6.228, 7.528, 19.656], [9.195, 0.134, 10.014], [8.34, 7.952, 9.985], [0.792, 3.009, 8.632], [7.914, 2.068, 6.358], [8.447, 5.785, 8.491], [2.76, 0.124, 5.617], [0.438, 2.083, 5.847], [7.779, 6.396, 9.862], [2.792, 8.955, 5.204], [3.03, 3.182, 12.265], [6.127, 6.24, 9.747], [2.858, 6.407, 13.084], [2.926, 1.855, 16.047], [8.177, 5.581, 11.202], [0.823, 3.657, 5.463], [3.688, 10.401, 10.944], [6.161, 1.125, 9.803], [6.019, 7.771, 12.456], [8.027, 2.291, 11.132], [10.056, 2.149, 13.308], [3.788, 9.513, 8.005], [1.086, 4.467, 7.913], [6.609, 2.054, 5.353], [2.963, 7.455, 6.035], [4.108, 5.94, 12.107], [4.731, 3.863, 5.727], [5.645, 2.723, 12.018], [5.249, 4.891, 9.389], [4.02, 1.155, 5.199], [3.153, 2.962, 10.673], [0.932, 9.568, 13.873], [6.356, 9.808, 14.077], [8.201, 5.135, 7.034], [9.337, 1.757, 5.604], [6.716, 5.608, 6.465], [10.45, 1.671, 11.796], [8.079, 3.522, 7.062], [2.84, 0.066, 7.237], [6.01, 0.874, 8.227], [6.37, 3.705, 9.589], [5.057, 2.26, 5.885], [9.622, 5.495, 6.264], [9.402, 1.676, 10.538], [6.506, 2.481, 10.659], [3.342, 8.028, 7.512], [1.396, 0.926, 5.157], [5.08, 5.308, 6.452], [1.232, 9.025, 12.352], [5.265, 6.532, 13.104], [7.493, 1.018, 7.548], [2.366, 10.137, 11.902], [4.06, 1.206, 13.566], [1.676, 6.366, 6.052], [4.002, 4.218, 10.154], [6.292, 9.36, 12.526], [9.882, 2.712, 9.398], [4.261, 6.503, 5.654], [3.49, 9.532, 9.601], [2.072, 7.651, 12.41], [0.707, 5.04, 6.401], [8.911, 9.236, 10.821], [0.707, 1.94, 7.429], [3.722, 1.448, 10.509], [5.08, 1.998, 7.498], [5.048, 9.995, 11.713], [9.222, 4.862, 22.316], [5.535, 9.814, 20.226], [6.734, 3.503, 15.999], [3.971, 2.276, 23.422], [7.471, 2.276, 23.424], [5.021, 2.86, 18.386], [5.72, 6.225, 23.797], [4.325, 8.12, 19.882], [1.554, 1.282, 18.68], [3.862, 8.746, 18.008], [8.952, 1.058, 13.848], [0.718, 2.615, 20.013], [0.467, 8.999, 22.04], [9.224, 3.42, 23.846], [3.97, 8.998, 22.037], [4.029, 6.901, 14.23], [4.906, 5.16, 16.617], [3.975, 6.276, 21.838], [5.871, 1.106, 16.441], [9.14, 8.664, 15.652], [7.465, 8.997, 22.039], [9.215, 10.111, 22.324], [7.469, 6.278, 21.838], [9.216, 0.976, 23.796], [2.243, 4.041, 20.225], [0.255, 8.172, 19.967], [5.718, 10.115, 22.326], [7.475, 3.748, 22.03], [2.22, 3.418, 23.84], [6.783, 5.489, 15.719], [5.925, 4.634, 20.204], [4.571, 3.064, 16.378], [7.348, 1.027, 18.948], [0.471, 6.279, 21.837], [5.723, 4.864, 22.315], [5.719, 0.98, 23.803], [0.468, 7.522, 23.426], [9.255, 9.772, 20.296], [3.969, 7.522, 23.426], [0.276, 3.515, 18.322], [9.215, 8.666, 23.851], [4.577, 3.6, 14.396], [7.554, 2.066, 17.134], [2.19, 9.225, 20.084], [7.499, 2.66, 20.1], [0.469, 2.275, 23.42], [2.218, 6.223, 23.793], [3.973, 3.747, 22.028], [2.219, 0.976, 23.793], [0.467, 1.028, 21.837], [9.029, 4.994, 20.282], [7.405, 9.416, 19.448], [7.465, 7.522, 23.428], [0.379, 8.928, 18.113], [1.212, 5.316, 17.814], [2.218, 10.11, 22.321], [3.98, 6.94, 16.673], [4.029, 4.305, 19.239], [2.093, 6.494, 16.297], [7.351, 9.216, 17.479], [9.341, 2.361, 20.404], [9.443, 1.482, 16.577], [3.977, 1.028, 21.839], [2.219, 8.665, 23.849], [0.976, 2.32, 16.699], [2.828, 3.999, 17.573], [7.466, 1.028, 21.84], [0.471, 3.748, 22.026], [5.716, 8.669, 23.855], [2.223, 4.862, 22.315], [9.219, 6.225, 23.795], [5.722, 3.422, 23.841], [5.773, 9.61, 15.923], [9.903, 10.42, 15.152], [9.598, 3.698, 13.273], [10.189, 6.444, 16.911], [1.114, 6.565, 19.301], [7.756, 9.611, 11.897], [2.056, 9.92, 18.018], [10.371, 8.9, 11.502], [0.643, 4.123, 15.93], [7.532, 5.852, 19.415], [5.798, 7.53, 15.945], [2.614, 0.383, 14.579], [8.825, 7.615, 19.175], [3.737, 9.567, 15.58], [1.175, 0.112, 16.271], [7.747, 3.619, 18.419], [7.64, 6.306, 17.383], [8.92, 7.714, 17.218], [3.916, 6.322, 18.771], [6.473, 5.605, 13.649], [8.614, 5.285, 12.98], [0.251, 5.776, 14.934], [0.774, 1.787, 14.394], [8.648, 5.424, 14.982]]}, "run_times": ["melt and quench of 2 cells with the learned potential PET-MAD, 64 runs (168 atoms): 2,771 to 4,837 s each on 4 vCPUs (AMD EPYC, Intel Xeon).", "r²SCAN relaxation, 128 runs (168 atoms): 106 to 725 s each on 16 vCPUs (AMD EPYC, Intel Xeon).", "HSE06 single point, 4 runs (168 atoms): 511 to 561 s each on 16 vCPUs (AMD EPYC)."]}